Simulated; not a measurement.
{"formula": "Ba2InNbO6", "space_group": "Fm-3m", "property": "lattice thermal conductivity", "of": {"temperature_K": 600}, "method": {"name": "the phonons' Boltzmann equation with three-phonon, four-phonon and isotope scattering, and wave-like tunnelling between branches, on forces from r²SCAN", "program": "The DFT code, phono3py 4.13 and FourPhonon 1.3, with our own scripts for the force constants", "known_error": "In our test of r²SCAN near 300 K on 7 crystals with such strongly damped phonons, it was typically a factor of 1.4 from the measured value, and mostly too low."}, "notes": ["The crystal is taken as perfectly ordered, and any mixing of its elements on one kind of site, as in a solid solution, would usually lower the conductivity, and greatly if their masses differ widely.", "The conductivity is a mean over directions, for the perfect lattice as it is at 0 K, whether or not that survives to this temperature.", "The force constants were fitted to the forces in 52 randomly displaced supercells, with Born charges found by perturbation theory with r²SCAN.", "The strongest bonds set the cubic forces' share, which says little of a loosely held atom.", "The carriers' medians are weighted by the heat that each mode carries, and that of the free path needn't be the product of the other two. These medians follow whichever modes still carry the heat, so more scattering can raise them.", "Branches are counted from the lowest at each wavevector.", "The phonons' mesh has 729 wavevectors, and a listed mode's share of the heat is that of all its equivalent wavevectors together. The modes nearest Γ also stand for the longer waves that the mesh misses, so their shares, and those of the lowest frequencies, depend on the mesh. The four-phonon rates are sampled at random, so the lifetime and share of a mode that is scattered mostly that way can be far off.", "Tunnelling between branches is in the conductivity, and is left out of the shares of the heat and of the medians.", "The grains' walls are taken to scatter every phonon.", "Wavevectors q are in the reciprocal axes of the conventional cell.", "The remaining notes are on the crystal's structure and ground state.", "In a wide-gap oxide of Ti, V, Nb, Ta, Mo or W, the gap in r²SCAN is typically 0 to 15% below the measured edge of absorption, by our tests."], "caution": "Some of these results are doubtful; see the notes after them.", "structure": {"cell": {"a": 8.307}, "sites": [["Ba", "8c", 0.25, 0.25, 0.25], ["In", "4a", 0, 0, 0], ["Nb", "4b", 0.5, 0.5, 0.5], ["O", "24e", 0.2603, 0, 0]], "relaxed_in": "r²SCAN", "starting_structure": "a calculated one from the Materials Project"}, "values": {"conductivity_W_per_m_K": 2.8, "isotopically_pure_conductivity_W_per_m_K": 2.8, "conductivity_in_100_nm_grains_W_per_m_K": 2.5, "frequency_below_which_heat_is_carried_in_100_nm_grains_cm-1": {"50%": 114, "90%": 265}, "percent_of_heat_by_the_lowest_three_branches_in_100_nm_grains": 45, "lattice_thermal_diffusivity_mm2_per_s": 1.0, "isochoric_heat_capacity_MJ_per_m3_K": 2.74, "heat_carriers": {"median_free_path_nm": 4.0, "median_speed_km_per_s": 3.1, "median_lifetime_ps": 2.0, "percent_of_heat_capacity_that_carries_half_the_heat": 2.1}, "frequency_below_which_heat_is_carried_cm-1": {"50%": 85, "90%": 247}, "percent_of_heat_by_frequency_cm-1": {"0 to 50": 32, "50 to 100": 23, "100 to 150": 17, "150 to 200": 13, "200 to 250": 5, "250 to 300": 2, "300 to 350": 2, "350 to 400": 2, "over 400": 4}, "percent_of_heat_by_branch": {"1": 14, "2": 16, "3": 23, "4": 1, "5": 1, "6": 2, "7 to 30": 44}, "modes_that_carry_the_most_heat": [{"branch": 3, "at": "q = (1/9, 1/9, 1/9)", "equivalent_wavevectors": 8, "frequency_cm-1": 48, "speed_km_per_s": 6.0, "lifetime_ps": 12, "percent_of_heat": 11.3}, {"branch": 3, "at": "q = (2/9, 0, 0)", "equivalent_wavevectors": 6, "frequency_cm-1": 55, "speed_km_per_s": 5.7, "lifetime_ps": 7.1, "percent_of_heat": 4.1}, {"branch": 2, "at": "q = (1/9, 1/9, 1/9)", "equivalent_wavevectors": 8, "frequency_cm-1": 27, "speed_km_per_s": 3.4, "lifetime_ps": 12, "percent_of_heat": 3.4}, {"branch": 1, "at": "q = (1/9, 1/9, 1/9)", "equivalent_wavevectors": 8, "frequency_cm-1": 27, "speed_km_per_s": 3.4, "lifetime_ps": 12, "percent_of_heat": 3.4}, {"branch": 3, "at": "q = (1/3, 1/9, 1/9)", "equivalent_wavevectors": 24, "frequency_cm-1": 85, "speed_km_per_s": 4.4, "lifetime_ps": 3.2, "percent_of_heat": 3.4}, {"branch": 3, "at": "q = (2/9, 2/9, 0)", "equivalent_wavevectors": 12, "frequency_cm-1": 75, "speed_km_per_s": 5.0, "lifetime_ps": 4.3, "percent_of_heat": 3.2}, {"branch": 2, "at": "q = (2/9, 0, 0)", "equivalent_wavevectors": 6, "frequency_cm-1": 31, "speed_km_per_s": 3.3, "lifetime_ps": 15, "percent_of_heat": 3.0}, {"branch": 1, "at": "q = (2/9, 0, 0)", "equivalent_wavevectors": 6, "frequency_cm-1": 31, "speed_km_per_s": 3.3, "lifetime_ps": 15, "percent_of_heat": 3.0}], "heat_capacity_weighted_anharmonic_linewidth_percent_of_frequency": 6.1, "cubic_forces_at_classical_thermal_displacements_percent_of_harmonic": 21, "four_phonon_percent_of_heat_carrying_phonons_scattering": 22, "tunnelling_percent_of_conductivity": 20}, "ground_state": {"method": "r²SCAN", "program": "dft", "energy_above_hull_meV_per_atom": 0, "magnetic_order": "none"}, "notes_on_the_results": {"notes": ["The conductivity would be 29% higher without four-phonon scattering, and 1% lower in the relaxation-time approximation.", "Our own correction for the longest sound waves, which phono3py's mesh samples poorly, gives 11% of the conductivity.", "Tunnelling isn't calculated again for the mean values without four-phonon scattering, with one isotope of each element and in grains, but is held at 0.56 W/(m K).", "By the fitted force constants, the lowest optical mode at Γ is 69 cm⁻¹, with 100% of its kinetic energy on O; and the lowest mode of the waves that double the cell, at L, is 84 cm⁻¹, moving the atoms mostly across the wavevector, with 90% of its kinetic energy on Ba.", "At 600 K its phonons are strongly damped. Heat then also shifts their frequencies, which is left out, and can change the value by a third or more.", "A separate calculation of its harmonic spectrum, by frozen waves, found no imaginary mode at its own wavevectors."]}, "run_times": {"this_property": ["Drawing of randomly displaced supercells: 1 s on 4 vCPUs (Intel Xeon).", "r²SCAN single point, 32 runs: from 13 s (30 atoms, 12 k-points) to 38 s (40 atoms, 12 k-points) on 4 vCPUs (AMD EPYC), summing to 12 min.", "r²SCAN single point, 24 runs (50 atoms): from 9 s (9 k-points) to 16 s (12 k-points) on 16 vCPUs (AMD EPYC), summing to 4.6 min.", "r²SCAN DFPT permittivity and Born charges with their ground state (10 atoms, 4×4×4 k-mesh, further k-points of its own for the field's response): 10 s on 4 vCPUs (Intel Xeon 6975P-C).", "phono3py and FourPhonon, phonon Boltzmann transport with three-phonon scattering and randomly sampled four-phonon processes, after a fit of force constants to given forces (10 atoms, 729 three-phonon q-points): 65 s on 16 vCPUs (AMD EPYC).", "Together these used 2.3 vCPU-hours."]}}